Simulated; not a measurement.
{"formula": "Rb4Pr3NpS8", "space_group": "R-3m", "property": "magnetic ground state among collinear orders", "method": {"name": "r²SCAN+rVV10", "program": "our DFT code", "known_error": "On compounds of Ce, Yb and the actinides in our tests, it told rightly whether a magnet has a net moment or is an antiferromagnet in 29 of 41, and gave moments to 30 of 43 that have no magnetic order."}, "notes": ["The moments are spins alone, and a site's is that within a sphere whose radius is about 0.4 of its atom's shortest bond.", "The values with spin–orbit coupling rest on a further run, with no atom moved and the spins started along c. All the others leave it out. That run, and the one without it on the same k-points, are VASP's in r²SCAN, since our DFT code can't add it with our PAW files that hold 4f electrons in the core. VASP's hold them there too. A small change in an actinide's spin doesn't show that the coupling matters little.", "Pr is calculated as trivalent, with its 4f electrons held in the core, so their moment and levels are left out. Its PAW file is pslibrary's, regenerated with an added f projector that was set by agreement with VASP.", "A partly filled 5f shell has several states in r²SCAN, and a calculation can end in one that is up to 0.1 eV per atom above the lowest, with another gap and another ranking of the magnetic orders.", "The moments on neptunium are the spins alone, without the orbital moment, which opposes the spin and is usually as large or larger. The real moments on neptunium, and their order, may be quite different, or they may vanish.", "r²SCAN puts the filled 5f levels of neptunium too high and the empty ones too low, so the real gap may be much wider than r²SCAN's.", "With spin–orbit coupling a gap in r²SCAN+rVV10 is usually too narrow, so it needn't be nearer the real one than the gap without.", "The ground state's values with spin–orbit coupling are our DFT code's without it, plus the changes that VASP finds in r²SCAN, since our DFT code can't add it with our PAW files that hold 4f electrons in the core."], "caution": "Some of these results are doubtful; see the notes after them.", "structure": {"cell": {"a": 8.431, "c": 22.87}, "sites": [["Rb", "3a", 0, 0, 0], ["Rb", "9e", 0.5, 0, 0], ["Pr", "9d", 0.5, 0, 0.5], ["Np", "3b", 0, 0, 0.5], ["S", "6c", 0, 0, 0.2342], ["S", "18h", 0.1648, 0.8352, 0.5665]], "relaxed_in": "r²SCAN+rVV10", "starting_structure": "a calculated one from the Alexandria database"}, "values": {"magnetic_order_without_4f_moments": "ferromagnetic", "kind_of_order_is_decided_in_this_method": false, "net_moment_without_4f_moments_μB_per_formula_unit": 4.0, "magnetisation_without_4f_moments_T": 0.099, "site_moments_without_4f_moments_μB": {"Np": 3.65}, "with_spin_orbit": {"sizes_of_spin_moments_without_4f_moments_μB": {"Np": 3.55}, "net_spin_moment_without_4f_moments_μB_per_formula_unit": 3.87}, "without_it_on_the_same_k_points": {"sizes_of_spin_moments_without_4f_moments_μB": {"Np": 3.64}, "net_spin_moment_without_4f_moments_μB_per_formula_unit": 4.0}, "list_of_orders": [{"order": "spins opposed in none of the Np–Np pairs at 8.43 Å and all at 9.04 Å", "energy_meV_per_magnetic_atom": 0.0}, {"order": "parallel spins", "energy_meV_per_magnetic_atom": 0}, {"order": "spins opposed in 1/3 of the Np–Np pairs at 8.43 Å and 5/6 at 9.04 Å", "energy_meV_per_magnetic_atom": 6.1}, {"order": "spins opposed in 2/3 of the Np–Np pairs at 8.43 Å and 2/3 at 9.04 Å", "energy_meV_per_magnetic_atom": 6.4}]}, "ground_state": {"method": "r²SCAN+rVV10", "program": "our DFT code", "energy_above_hull_meV_per_atom": 0}, "notes_on_the_results": {"notes": ["By their coarse meshes of k-points, the list's energies can be several meV off.", "The magnetic order is undecided, since the lowest states are too close to rank with confidence. One of them has opposed spins and no net moment, and the values are for another.", "This is the lowest state found from five collinear starts. The list's distances and energies, per Np, are from rougher runs with fewer k-points, on the structure relaxed from parallel spins. With the full k-points, and relaxed only where that promised a gain, the best other state lies within 0.1 meV per Np of it. The gap depends on the order: in r²SCAN+rVV10 and on the same k-points, another state, with opposed spins and no net moment, has a gap that is 0.08 eV wider. The list leaves out further states, from +9.6 up.", "The ground state's band edges weren't searched for again with spin–orbit coupling, so its gap with that may be too wide."]}}